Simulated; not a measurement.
{"formula": "Y6ZnSe4", "space_group": "Cmcm", "property": "Bader charges", "method": {"name": "r²SCAN+rVV10, with Bader's analysis of the density", "program": "our DFT code", "known_error": "In our tests on over 100 crystals, our DFT code's and VASP's mean charges of an element differed by 0.01 e in the median, and by about 0.3 e at most, in perchlorates, where our DFT code's match a calculation with all the electrons."}, "notes": ["Sites are numbered by element in the order of the structure's list, and are given only where an element's atoms differ by 0.05 e or more.", "A Bader charge is not an oxidation state: in a salt it's usually smaller, and in an alloy it also counts how the atoms share the space.", "Our own script averages the atoms' charges, and gives any maximum of the density on a bond between two like atoms of a non-metal or metalloid to those atoms.", "Electrons between the atoms, as in an electride, count as an atom's unless the density has a maximum there."], "values": {"mean_charges_e": {"Y": 1.5, "Zn": -2.31, "Se": -1.67}, "charges_of_unlike_sites_e": {"Y1": 1.72, "Y2": 1.4, "Y3": 1.61, "Y4": 1.32, "Se1": -1.7, "Se2": -1.63}, "mean_basin_volumes_Å3": {"Y": 18.6, "Zn": 38.7, "Se": 30.9}}, "structure": {"cell": {"a": 4.012, "b": 13.251, "c": 20.619}, "sites": [["Y", "4a", 0, 0, 0], ["Y", "4c", 0, 0.1699, 0.25], ["Y", "8f", 0, 0.2729, 0.5915], ["Y", "8f", 0, 0.446, 0.167], ["Zn", "4c", 0, 0.8344, 0.25], ["Se", "8f", 0, 0.0851, 0.1244], ["Se", "8f", 0, 0.3592, 0.0389]], "relaxed_in": "r²SCAN+rVV10", "starting_structure": "a calculated one from the Alexandria database"}, "ground_state": {"method": "r²SCAN+rVV10", "program": "our DFT code", "energy_above_hull_meV_per_atom": 24, "magnetic_order": "none"}, "run_times": {"this_property": ["Our DFT code, r²SCAN+rVV10 single point with Bader charges (22 atoms, 160 k-points): 46 s on 16 vCPUs (AMD EPYC)."]}}